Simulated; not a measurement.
{"formula": "BaAl2O4", "space_group": "P6_3", "property": "core-level binding energy in X-ray photoemission", "of": {"line": "Al 2p3/2"}, "method": {"name": "HSE06 without the valence electrons' spin–orbit coupling, with a core electron taken out of one atom in a supercell of 56 atoms, and the valence electrons relaxed (ΔSCF)", "program": "dft", "known_error": "In our tests without moments, this calculation in HSE06 missed 25 measured lines of B to Ti by 0.45 eV on average, mostly on the low side."}, "notes": ["The hole leaves the supercell charged. The DFT code adds 0.76 eV for its periodic images, with the electrons' permittivity of 2.9 that it gives in r²SCAN.", "Counted from the valence band's top, an energy tells as much of that top as of the atom's charge, and a spectrum that is counted from the Fermi level would lie higher.", "The sites of Al are numbered as the structure lists them, and a value without a site is the mean over its atoms.", "The energies are the calculation's own, with no measured line to set their scale. In the supercell, the DFT code's search for a lower state of the electrons was off. Satellites, vibrations and surfaces are left out.", "The remaining notes are on the crystal's structure and ground state.", "The gap in r²SCAN is typically 20 to 30% too narrow, by our tests."], "values": {"binding_energy_from_the_valence_band_top_eV": 70.26, "binding_energy_from_the_valence_band_top_by_site_eV": {"Al1": 70.31, "Al2": 70.38, "Al3": 70.25, "Al4": 70.22}, "counted_from": "the valence band's top"}, "structure": {"cell": {"a": 10.458, "c": 8.789}, "sites": [["Ba", "2a", 0, 0, 0], ["Ba", "6c", 0.0077, 0.5009, 0.0121], ["Al", "2b", "1/3", "2/3", 0.2018], ["Al", "2b", "1/3", "2/3", 0.8009], ["Al", "6c", 0.1539, 0.3281, 0.7048], ["Al", "6c", 0.1552, 0.3311, 0.3181], ["O", "2b", "1/3", "2/3", 1.0013], ["O", "6c", -0.0031, 0.8197, 0.7342], ["O", "6c", -0.0004, 0.3136, 0.8006], ["O", "6c", 0.1112, 0.3212, 0.5114], ["O", "6c", 0.1818, 0.6846, 0.7439], ["O", "6c", 0.1792, 0.5009, 0.2565]], "relaxed_in": "r²SCAN", "starting_structure": "a measured one from the Crystallography Open Database"}, "ground_state": {"method": "r²SCAN", "program": "dft", "energy_above_hull_meV_per_atom": 0, "magnetic_order": "none"}, "notes_on_the_results": {"notes": ["The same calculation in plain r²SCAN gives a mean of 72.59 eV. Part of that difference is the core's own, and alike in all of the element's crystals."]}, "run_times": {"this_property": ["HSE06 single point (56 atoms, 2×2×2 k-mesh): 21 s on 16 vCPUs (AMD EPYC).", "r²SCAN DFPT permittivity and Born charges with their ground state (56 atoms, 3×3×3 k-mesh, 3×3×3 k-mesh for the density and further k-points of its own for the field's response): 39 s on 16 vCPUs (AMD EPYC).", "pydefect, image-charge correction: 2 s on 4 vCPUs (AMD EPYC).", "HSE06 ΔSCF core-level binding energy from a ground state and a spin-polarised core-hole run, 2 runs (56 atoms, 2×2×2 k-mesh): 8.0 to 12 min each on 16 vCPUs (AMD EPYC).", "HSE06 ΔSCF core-level binding energy from a ground state and a spin-polarised core-hole run, 2 runs (56 atoms, 2×2×2 k-mesh): 21 to 22 min each on 32 vCPUs (AMD EPYC).", "r²SCAN single point (56 atoms, 2×2×2 k-mesh): 11 s on 4 vCPUs (AMD EPYC).", "r²SCAN ΔSCF core-level binding energy from a ground state and a spin-polarised core-hole run, 4 runs (56 atoms, 2×2×2 k-mesh): 18 to 38 s each on 16 vCPUs (AMD EPYC), summing to 2.0 min.", "Together these used 29 vCPU-hours."]}}